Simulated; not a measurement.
{"formula": "Li5TaO5", "space_group": "C2/m", "property": "point defect", "of": {"defect": "C on O's site", "site": ["O", "2d", 0, 0.5, 0.5]}, "method": {"name": "r²SCAN supercell at one k-point, searched from several starting structures in PBEsol, relaxed in VASP, given its energies by single points in our DFT code, corrected for its size, and set against HSE06's band edges", "program": "VASP 6.6.1 for the supercells' structures, with our DFT code for their energies, our DFT code for the band edges and the permittivity, and pydefect 0.10.1 for the correction", "known_error": "Twenty-four acceptors' levels were 0.26 eV from measured ones on average, and mostly too deep; formation energies were 0.5 eV off for Schottky and Frenkel pairs, nearly all in halides, and a like calculation of neutral oxygen vacancies was 0.8 eV off. All those tests but the oxygen vacancies' had VASP's energies for the supercells, and not our DFT code's. The cells weren't relaxed again in our DFT code, which would usually change the energies only slightly. A capture's relaxation and emission peak are more sensitive to that."}, "notes": ["The remaining notes are on the crystal's structure and ground state.", "In a wide-gap oxide of Ti, V, Nb, Ta, Mo or W, the gap in r²SCAN is typically 0 to 15% below the measured edge of absorption, by our tests."], "caution": "The crystal's structure or ground state is in some doubt; see the notes after the results.", "structure": {"cell": {"a": 9.709, "b": 3.993, "c": 5.794, "beta": 108.64}, "sites": [["Li", "2a", 0, 0, 0], ["Li", "4i", 0.2856, 0, 0.1535], ["Li", "4i", 0.3081, 0, 0.6393], ["Ta", "2c", 0, 0, 0.5], ["O", "2d", 0, 0.5, 0.5], ["O", "4i", 0.1459, 0, 0.3265], ["O", "4i", 0.1569, 0, 0.8177]], "relaxed_in": "r²SCAN", "starting_structure": "a calculated one from the Materials Project"}, "values": {"host_band_gap_eV": 5.37, "stable_charges": [4, 2, 1, -1, -2], "further_charges_may_be_stable": true, "transition_levels": [{"charges": "+4/+2", "above_valence_band_eV": 2.34, "below_conduction_band_eV": 3.03}, {"charges": "+2/+1", "above_valence_band_eV": 2.52, "below_conduction_band_eV": 2.85}, {"charges": "+1/-1", "above_valence_band_eV": 3.01, "below_conduction_band_eV": 2.35}, {"charges": "-1/-2", "above_valence_band_eV": 3.18, "below_conduction_band_eV": 2.19}], "formation_energy_with_fermi_level_at_valence_band_top_eV": {"+4": -6.23, "+3": -3.66, "+2": null, "+1": null, "0": 4.17, "-1": 6.99, "-2": 10.16}, "formation_energy_with_fermi_level_in_mid_gap_eV": 3.65, "growth_for_these_energies": {"favours_the_defect": "most", "chemical_potentials_from_elements_at_0_K_eV": {"C": 0.0, "O": -4.63}, "in_equilibrium_with": ["elemental C", "solid Li₂O from the Materials Project", "solid Li₈Ta₂O₉ (structure by analogy)", "solid TaC from the Materials Project"]}, "unpaired_electrons": {"+4": 0, "+2": null, "+1": null, "-1": 1, "-2": 0}}, "ground_state": {"method": "r²SCAN", "program": "our DFT code", "energy_above_hull_meV_per_atom": 4, "magnetic_order": "none"}, "notes_on_the_results": {"notes": ["Charges from +4 to −2 were calculated, in a supercell of 88 atoms whose images lie 9.7 Å apart. There, at one mean-value k-point, away from Γ, VASP relaxed 25 defect structures with PBEsol, and then, with r²SCAN, the best at each charge that the defect held. A relaxation stops, often at its first step in the second functional, once it is predicted to gain under 4 meV more in the first or 8 meV in the second, and that gain is counted. One that runs out of steps may have up to 50 meV left. The size correction (after Kumagai and Oba) uses a static permittivity of 12 to 33 by axis. Of three sites it is on the one that is lowest at a charge of −2, by 1.41 and 1.56 eV in PBEsol. Its other charges were started only there, and on another site its levels may differ.", "Aligned by the mean electrostatic potential, HSE06's valence-band top lies 0.76 eV below r²SCAN's, and its conduction-band bottom 0.30 eV above r²SCAN's, whose gap is 4.31 eV with the supercell's settings. These values leave out spin–orbit coupling, which narrows the ground state's gap by 0.05 eV. Unless it is said below, a deep level stays put while those edges move, so its depth changes by that edge's shift.", "The formation energies and levels are from single points in our DFT code with r²SCAN, at the same k-point, on the structures that VASP relaxed: the perfect cell's and the defect's at charges of +4, +3, +2, +1, 0, −1 and −2. The elements' energies are our DFT code's too, as the chemical potentials are. The structures, the spins, the orbitals that decide which states count and the relaxation that follows a capture are VASP's. So are r²SCAN's own gap and band edges above, and the energy by which the perfect crystal traps a carrier, which therefore compares only roughly with the energies here.", "The level (+4/+2) takes more than one electron at once (negative U), and there the charge +3 lies 0.23 eV higher. The level (+1/−1) takes more than one electron at once (negative U), and there the charge 0 lies 0.19 eV higher.", "At a charge of −2, it has 2 Ta at 1.93 Å and 4 Li at 2.18 to 2.26 Å, where O had 2 Ta at 2.00 Å and 4 Li at 2.25 to 2.39 Å. At a charge of −1, with one unpaired electron and 50% of the atoms' spin on one C, it has 2 Ta at 2.00 Å and 4 Li at 2.20 to 2.37 Å, where O had 2 Ta at 2.00 Å and 4 Li at 2.25 to 2.39 Å. At a charge of +1, with one unpaired electron and 49% of the atoms' spin on one C, it has 1 O at 1.42 Å, 2 Ta at 2.09 to 2.17 Å and 3 Li at 2.21 to 2.37 Å, where O had 2 Ta at 2.00 Å and 4 Li at 2.25 to 2.39 Å (of which 1 Li is now 2.91 Å away), and lies 0.5 Å off the site, and one O atom has moved 1.1 Å towards the defect's site. At a charge of +2, it has 1 O at 1.30 Å, 1 Ta at 2.13 Å and 2 Li at 2.27 to 2.41 Å, where O had 2 Ta at 2.00 Å and 4 Li at 2.25 to 2.39 Å (of which 2 Li are now 2.47 to 2.97 Å away and 1 Ta is now 2.31 Å away), and lies 0.5 Å off the site, and one O atom has moved 1.2 Å towards the defect's site. At a charge of +4, it has 2 O at 1.30 Å and 1 Li at 2.07 Å, where O had 2 Ta at 2.00 Å and 4 Li at 2.25 to 2.39 Å (of which 3 Li are now 2.53 to 3.56 Å away and 2 Ta are now 2.21 to 2.81 Å away), and lies 1.1 Å off the site, and one O atom has moved 1.3 Å towards the defect's site.", "These energies put the crystal 4 meV per atom above its competing phases of other formulas, which is within the functional's error, so it is taken as level with them, which narrows the chemical potentials' range or fixes them.", "O₂ is taken as no richer than at 1000 K and 1 bar, and all else is at 0 K. With the Fermi level near enough to the valence-band top, or less than 0.28 eV below the conduction-band bottom, its energy is below zero, so it would form until it had pushed the Fermi level back.", "The size correction reaches 2.1 eV, so the energy at a charge of +4 is less sure. No charge more positive than +4 was calculated, though it may reach one, so a level may be missing, and the formation energy too high. Only the nearest neighbours are listed, so longer bonds may be left out. In such a compound of Ta, HSE06's gap may be too wide as well as too narrow, and the levels' depths err with it. The edges' error also passes into the formation energies of charged states, and of those with a shallow or localised carrier.", "With two or more holes, this defect may have a lower structure than the search found, since the atoms around it can then bond or move in more ways than were tried. So the values that this is likeliest to change aren't given, and the others are for the structures that were found.", "The remaining notes are on the crystal's structure and ground state.", "Learned potentials relaxed some other structures of this formula and put them higher, and DFT didn't calculate them, so one may still be lower."]}, "run_times": {"this_property": ["Our DFT code, r²SCAN single point, 9 runs: from 6 s (11 atoms, 100 k-points) to 27 s (88 atoms, 1 k-point, spin-polarised, charged cell) on 4 vCPUs, summing to 2.8 min.", "Our DFT code, HSE06 single point with band energies (11 atoms, 50 k-points, bands at 5 k-points): 25 s on 16 vCPUs (AMD EPYC).", "Our DFT code, r²SCAN single point with band energies (11 atoms, 240 k-points, bands at 4 k-points): 8 s on 4 vCPUs (AMD EPYC).", "Our DFT code, r²SCAN DFPT Γ-point phonons, permittivity and Born charges with their ground state (11 atoms, 100 k-points, further k-points of its own for the field's response): 19 s on 16 vCPUs (AMD EPYC).", "pydefect, finite-size charge corrections, 29 runs: 2 to 4 s each on 4 vCPUs, summing to 77 s.", "Its runs, timed or not, include those on the perfect crystal, and any on an element, but not those behind its hull of competing phases."]}}